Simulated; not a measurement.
{"formula": "Ta2O5", "space_group": "C2/c", "property": "electric field gradients and quadrupole couplings", "method": {"name": "r²SCAN", "program": "dft", "known_error": "In our tests on 74 crystals, 83 quadrupole couplings of various elements lay typically 10% from the measured ones, and within 25% four times in five, though small ones can be far off."}, "notes": ["The gradients are for atoms at rest. Vzz is the tensor's principal value of largest size. A coupling is the size of eQVzz/h, for the isotope's tabulated quadrupole moment Q (Stone, IAEA, INDC(NDS)-0833, 2021). A site's number counts its element's sites in the structure's order.", "Spin–orbit coupling is left out, which can move the gradients at and beside Ta. In our tests it moved some heavy elements' by next to nothing, and Bi's in Bi₂Se₃ by over half.", "The remaining notes are on the crystal's structure and ground state.", "In a wide-gap oxide of Ti, V, Nb, Ta, Mo or W, the gap in r²SCAN is typically 0 to 15% below the measured edge of absorption, by our tests."], "values": {"sites": {"Ta": {"Vzz_1e21_V_per_m2": 12.4, "asymmetry": 0.57, "isotope": "181Ta", "quadrupole_coupling_size_MHz": 949, "highest_NQR_line_MHz": 196}, "O1": {"Vzz_1e21_V_per_m2": 2.06, "asymmetry": 0.63, "Vzz_axis": "at 26° to its shortest bond (to Ta)", "isotope": "17O", "quadrupole_coupling_size_MHz": 1.28, "highest_NQR_line_MHz": 0.359}, "O2": {"Vzz_1e21_V_per_m2": 1.76, "asymmetry": 0.48, "Vzz_axis": "towards a neighbouring Ta", "isotope": "17O", "quadrupole_coupling_size_MHz": 1.09, "highest_NQR_line_MHz": 0.315}, "O3": {"Vzz_1e21_V_per_m2": -4.12, "asymmetry": 0.45, "Vzz_axis": "at 83° to its shortest bond (to Ta)", "isotope": "17O", "quadrupole_coupling_size_MHz": 2.55, "highest_NQR_line_MHz": 0.738}}}, "structure": {"cell": {"a": 12.82, "b": 4.867, "c": 5.534, "beta": 103.83}, "sites": [["Ta", "8f", 0.1402, 0.2463, 0.2654], ["O", "4e", 0, 0.1031, 0.25], ["O", "8f", 0.1102, 0.4453, 0.9751], ["O", "8f", 0.2049, 0.0706, 0.6275]], "relaxed_in": "r²SCAN", "starting_structure": "a calculated one from the Open Quantum Materials Database"}, "ground_state": {"method": "r²SCAN", "program": "dft", "energy_above_hull_meV_per_atom": 0, "magnetic_order": "none"}, "notes_on_the_results": {"notes": ["By Löwdin's projections, O1's p orbital along the axis of Vzz holds 1.59 electrons, and the two across it 1.65 each on average; O2's p orbital along the axis of Vzz holds 1.59 electrons, and the two across it 1.64 each on average; O3's p orbital along the axis of Vzz holds 1.73 electrons, and the two across it 1.65 each on average. These counts move charge from anions to cations, so they compare only between sites with like neighbours, and to about 0.03 electron. So small an imbalance says little about the gradient."]}, "run_times": {"this_property": ["r²SCAN single point with electric field gradients (14 atoms, 240 k-points): 8 s on 4 vCPUs (AMD EPYC).", "r²SCAN single point (14 atoms, 240 k-points): 33 s on 4 vCPUs (Intel Xeon).", "Together these used 2.7 vCPU-minutes."]}}